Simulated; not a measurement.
{"series": "A free film of a compound in the phase antipolar orthorhombic (Pbca) with (100) faces, 6 layers of cations thick, at -1.5% biaxial strain, bare", "what_changes": "the compound", "about": "These values are gathered from the members' own records, and the series may have further members that aren't given here. A pair of members is compared in the methods that have both. The methods disagree on it if two put it in opposite orders, each by more than any stated margin, and it's otherwise too close to tell if one is within that margin. Signs are counted likewise. A percentage is null where the mean size is within the margin. Agreement between methods doesn't show that they're right.", "quantities": [{"quantity": "the film's energy over the compound's usual crystal, in meV per cation", "methods_and_checks": ["Single points, in VASP unless another code is named, on r²SCAN+rVV10 structures that the learned potential PET-MAD searched, at 0 K with static nuclei. One-shot HSE06 is HSE06's energy and levels on r²SCAN+rVV10's orbitals, without self-consistency. r²SCAN+rVV10's bare surface energies, as means over Wulff shapes, against 17 measured on oxides, nearly all by calorimetry on powders: 28% off on average (our mark is 25%), and 7 are too large in size; the changes between them are 79% off (mark 50%), and 37 of 49 go the right way. This missed our marks. The measurements disagree too: monoclinic ZrO2 has 3.45 J/m² by its heat of solution (Radha et al., 2009), and 1.93 by that of adsorbing water (Drazin and Castro, 2015). r²SCAN+rVV10's shifts of the outer atoms, against 18 from diffraction on TiO2, Al2O3, MgO and ZnO: 64% off on average (our mark is 40%), and 12 are too large in size; 16 of 18 have the right sign. This missed our marks. A search with twice the effort, from another seed, found a lower form, by over 0.02 J/m², in 0 of 40 bare films that keep their phase. The largest gain was 0.00 J/m², or 0% of their mean surface energy. The records give the forms so found, but a film with no such start may have missed as much."], "members": [{"member": "HfO2", "note": "A film that we count as having left this phase is 0.48 J/m² lower in r²SCAN+rVV10. Any faces with which it leaves its phase are passed over, so its faces needn't be those that it has at other thicknesses. It may be partway to the polar orthorhombic (Pca2₁) phase, whose crystal, turned and evenly strained, fits its middle better than its own does: the atoms are a root-mean-square 0.25 Å off, against 0.27. It lies on another cut of the crystal than the one that breaks the fewest bonds, on which it ended higher or left its phase. Like films may lie on either cut, and a difference between them can be mainly due to that. Though it passes our marks, it may lie between the polar and antipolar phases, so its energy and stress aren't counted as its faces' own.", "r²SCAN+rVV10": 684.3, "r²SCAN": 626.5, "PBEsol": 598.0, "LDA": 658.9, "one-shot HSE06": 590.1, "HSE06": 588.8}, {"member": "ZrO2", "note": "A film that we count as having left this phase is 0.41 J/m² lower in r²SCAN+rVV10. Any faces with which it leaves its phase are passed over, so its faces needn't be those that it has at other thicknesses. It may be partway to the polar orthorhombic (Pca2₁) phase, whose crystal, turned and evenly strained, fits its middle better than its own does: the atoms are a root-mean-square 0.23 Å off, against 0.27. It lies on another cut of the crystal than the one that breaks the fewest bonds, on which it ended higher or left its phase. Like films may lie on either cut, and a difference between them can be mainly due to that. Though it passes our marks, it may lie between the polar and antipolar phases, so its energy and stress aren't counted as its faces' own.", "r²SCAN+rVV10": 616.0, "r²SCAN": 562.3, "PBEsol": 542.9, "LDA": 604.2, "one-shot HSE06": 539.7, "HSE06": 539.8}, {"member": "Hf0.5Zr0.5O2", "note": "A film that we count as having left this phase is 0.45 J/m² lower in r²SCAN+rVV10. Any faces with which it leaves its phase are passed over, so its faces needn't be those that it has at other thicknesses. It may be partway to the polar orthorhombic (Pca2₁) phase, whose crystal, turned and evenly strained, fits its middle better than its own does: the atoms are a root-mean-square 0.24 Å off, against 0.27. It lies on another cut of the crystal than the one that breaks the fewest bonds, on which it ended higher or left its phase. Like films may lie on either cut, and a difference between them can be mainly due to that. Though it passes our marks, it may lie between the polar and antipolar phases, so its energy and stress aren't counted as its faces' own.", "r²SCAN+rVV10": 647.8, "r²SCAN": 592.1, "PBEsol": 568.7, "LDA": 629.4, "one-shot HSE06": 563.0, "HSE06": 562.4}], "agreement": {"margin": 3.0, "all methods": {"on_each_member's_sign": {"agree": 3, "disagree": 0}, "on_each_pair's_order": {"agree": 3, "disagree": 0}}, "r²SCAN against r²SCAN+rVV10": {"on_each_member's_sign": {"agree": 3, "disagree": 0}, "on_each_pair's_order": {"agree": 3, "disagree": 0}, "mean_difference": -55.7, "mean_absolute_difference_as_percent_of_the_mean_size": 8.6, "mean_absolute_difference_in_changes_between_members_as_percent_of_their_mean_size": 6.0}, "PBEsol against r²SCAN+rVV10": {"on_each_member's_sign": {"agree": 3, "disagree": 0}, "on_each_pair's_order": {"agree": 3, "disagree": 0}, "mean_difference": -79.5, "mean_absolute_difference_as_percent_of_the_mean_size": 12.2, "mean_absolute_difference_in_changes_between_members_as_percent_of_their_mean_size": 19.3}, "LDA against r²SCAN+rVV10": {"on_each_member's_sign": {"agree": 3, "disagree": 0}, "on_each_pair's_order": {"agree": 3, "disagree": 0}, "mean_difference": -18.5, "mean_absolute_difference_as_percent_of_the_mean_size": 2.9, "mean_absolute_difference_in_changes_between_members_as_percent_of_their_mean_size": 19.9}, "one-shot HSE06 against r²SCAN+rVV10": {"on_each_member's_sign": {"agree": 3, "disagree": 0}, "on_each_pair's_order": {"agree": 3, "disagree": 0}, "mean_difference": -85.1, "mean_absolute_difference_as_percent_of_the_mean_size": 13.1, "mean_absolute_difference_in_changes_between_members_as_percent_of_their_mean_size": 26.2}, "HSE06 against r²SCAN+rVV10": {"on_each_member's_sign": {"agree": 3, "disagree": 0}, "on_each_pair's_order": {"agree": 3, "disagree": 0}, "mean_difference": -85.7, "mean_absolute_difference_as_percent_of_the_mean_size": 13.2, "mean_absolute_difference_in_changes_between_members_as_percent_of_their_mean_size": 28.3}}}, {"quantity": "the film's gap, in eV", "methods_and_checks": ["Single points, in VASP unless another code is named, on r²SCAN+rVV10 structures that the learned potential PET-MAD searched, at 0 K with static nuclei. One-shot HSE06 is HSE06's energy and levels on r²SCAN+rVV10's orbitals, without self-consistency. The crystals' ionisation energies in HSE06, one-shot or self-consistent, against 9 from photoemission on oxides and GaN: 7% off on average (our mark is 10%), and 3 are too large in size; the changes between them are 71% off (mark 50%), and 24 of 27 go the right way. This missed our marks. A search with twice the effort, from another seed, found a lower form, by over 0.02 J/m², in 0 of 40 bare films that keep their phase. The largest gain was 0.00 J/m², or 0% of their mean surface energy. The records give the forms so found, but a film with no such start may have missed as much. One-shot gaps are wider than self-consistent ones by 10% in TiO2, 32% in CeO2, and within 5% of them in our other compounds that had both."], "members": [{"member": "HfO2", "note": "A film that we count as having left this phase is 0.48 J/m² lower in r²SCAN+rVV10. Any faces with which it leaves its phase are passed over, so its faces needn't be those that it has at other thicknesses. It may be partway to the polar orthorhombic (Pca2₁) phase, whose crystal, turned and evenly strained, fits its middle better than its own does: the atoms are a root-mean-square 0.25 Å off, against 0.27. It lies on another cut of the crystal than the one that breaks the fewest bonds, on which it ended higher or left its phase. Like films may lie on either cut, and a difference between them can be mainly due to that. Though it passes our marks, it may lie between the polar and antipolar phases, so its energy and stress aren't counted as its faces' own.", "r²SCAN+rVV10": 4.21, "one-shot HSE06": 5.47, "HSE06": 5.35}, {"member": "ZrO2", "note": "A film that we count as having left this phase is 0.41 J/m² lower in r²SCAN+rVV10. Any faces with which it leaves its phase are passed over, so its faces needn't be those that it has at other thicknesses. It may be partway to the polar orthorhombic (Pca2₁) phase, whose crystal, turned and evenly strained, fits its middle better than its own does: the atoms are a root-mean-square 0.23 Å off, against 0.27. It lies on another cut of the crystal than the one that breaks the fewest bonds, on which it ended higher or left its phase. Like films may lie on either cut, and a difference between them can be mainly due to that. Though it passes our marks, it may lie between the polar and antipolar phases, so its energy and stress aren't counted as its faces' own.", "r²SCAN+rVV10": 3.9, "one-shot HSE06": 5.11, "HSE06": 4.99}, {"member": "Hf0.5Zr0.5O2", "note": "A film that we count as having left this phase is 0.45 J/m² lower in r²SCAN+rVV10. Any faces with which it leaves its phase are passed over, so its faces needn't be those that it has at other thicknesses. It may be partway to the polar orthorhombic (Pca2₁) phase, whose crystal, turned and evenly strained, fits its middle better than its own does: the atoms are a root-mean-square 0.24 Å off, against 0.27. It lies on another cut of the crystal than the one that breaks the fewest bonds, on which it ended higher or left its phase. Like films may lie on either cut, and a difference between them can be mainly due to that. Though it passes our marks, it may lie between the polar and antipolar phases, so its energy and stress aren't counted as its faces' own.", "r²SCAN+rVV10": 3.99, "one-shot HSE06": 5.22, "HSE06": 5.11}], "agreement": {"margin": 0.05, "all methods": {"on_each_member's_sign": {"agree": 3, "disagree": 0}, "on_each_pair's_order": {"agree": 3, "disagree": 0}}, "one-shot HSE06 against r²SCAN+rVV10": {"on_each_member's_sign": {"agree": 3, "disagree": 0}, "on_each_pair's_order": {"agree": 3, "disagree": 0}, "mean_difference": 1.23, "mean_absolute_difference_as_percent_of_the_mean_size": 30.6, "mean_absolute_difference_in_changes_between_members_as_percent_of_their_mean_size": 16.1}, "HSE06 against r²SCAN+rVV10": {"on_each_member's_sign": {"agree": 3, "disagree": 0}, "on_each_pair's_order": {"agree": 3, "disagree": 0}, "mean_difference": 1.12, "mean_absolute_difference_as_percent_of_the_mean_size": 27.7, "mean_absolute_difference_in_changes_between_members_as_percent_of_their_mean_size": 16.1}}}]}